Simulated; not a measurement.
{"formula": "Hf11Ga10", "space_group": "I4/mmm", "property": "plasma frequency and Fermi velocity", "method": {"name": "r²SCAN", "program": "The DFT code and BoltzTraP2 26.3.1", "known_error": "In our tests on 28 metals, its plasma frequencies missed the measured ones by 13% in the median and were mostly too high, most of all in the magnets Fe and FeSn, at 1.7 and 2.6 times the measured."}, "notes": ["BoltzTraP2 interpolated the bands from 480 irreducible k-points. The sums over the Fermi surface are at 300 K, without spin–orbit coupling. The plasma frequency is Drude's, unscreened. All electrons are taken to have one mean free path λ, which isn't calculated. Correlations that make electrons heavier are left out."], "structure": {"cell": {"a": 10.291, "c": 14.684}, "sites": [["Hf", "4e", 0, 0, 0.3233], ["Hf", "8h", 0.1753, 0.1753, 0], ["Hf", "16n", 0, 0.2509, 0.1883], ["Hf", "16n", 0, 0.3337, 0.3965], ["Ga", "4d", 0, 0.5, 0.25], ["Ga", "4e", 0, 0, 0.1079], ["Ga", "8h", 0.373, 0.373, 0], ["Ga", "8i", 0.3569, 0, 0], ["Ga", "16m", 0.2067, 0.2067, 0.3269]], "relaxed_in": "r²SCAN", "starting_structure": "a measured one from the Crystallography Open Database"}, "values": {"plasma_frequency_eV": 1.35, "rms_fermi_velocity_1e5_m_per_s": 1.68, "resistivity_times_mean_free_path_1e-16_ohm_m2": 49.8, "lowest_plasma_frequency_eV": 1.21, "highest_plasma_frequency_eV": 1.58, "resistivity_times_mean_free_path_along_best_axis_1e-16_ohm_m2": 35.7, "resistivity_times_mean_free_path_along_worst_axis_1e-16_ohm_m2": 62.1}, "ground_state": {"method": "r²SCAN", "program": "dft", "energy_above_hull_meV_per_atom": 22, "magnetic_order": "none"}, "notes_on_the_results": {"notes": ["The plasma frequency is 1.21 eV in the ab plane and 1.58 along c, with a root mean square of 1.35. On their own k-mesh, these sums have 0.45 states per eV and atom at the Fermi level.", "The resistivity times λ is 62.1 × 10⁻¹⁶ Ω m² in the ab plane and 35.7 along c, with a harmonic mean of 49.8."]}, "run_times": {"this_property": ["r²SCAN single point with band energies, 9 runs (42 atoms, 75 k-points): from 34 s (bands at 18 k-points) to 5.7 min (bands at 480 k-points) on 16 vCPUs (AMD EPYC), summing to 31 min.", "BoltzTraP2, band interpolation and Boltzmann transport, 5 runs (42 atoms, 12 bands): from 3 s (40 irreducible k-points) to 10 s (480 irreducible k-points) on 4 vCPUs (AMD EPYC), summing to 25 s.", "Together these used 8.2 vCPU-hours."]}}